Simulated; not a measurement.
{"formula": "C11H10O3", "space_group": "P2_1", "property": "point defect", "of": {"defect": "H vacancy", "site": ["H", "2a", 0.0834, 0.0607, 0.4752]}, "method": {"name": "r²SCAN+rVV10 supercell at one k-point, searched from several starting structures in PBEsol, corrected for its size, and set against HSE06's band edges", "program": "VASP 6.6.1, with our DFT code for the band edges and the permittivity, and pydefect 0.10.1 for the correction"}, "notes": ["The remaining notes are on the crystal's structure and ground state.", "In a crystal of molecules, the gap in r²SCAN+rVV10 was typically 35 to 45% narrower than by G₀W₀ in our tests."], "caution": "Some of these results are doubtful; see the notes after them.", "structure": {"cell": {"a": 7.107, "b": 6.103, "c": 10.294, "beta": 99.34}, "sites": [["C", "2a", 0.0067, 0.0001, 0.0682], ["C", "2a", 0.0017, 0.5, 0.7923], ["C", "2a", 0.058, 0.5159, 0.5076], ["C", "2a", 0.0956, 0.5032, 0.3801], ["C", "2a", 0.1714, 0.481, 0.75], ["C", "2a", 0.2097, 0.9963, 0.0342], ["C", "2a", 0.2024, 0.4715, 0.615], ["C", "2a", 0.2764, 0.4428, 0.3565], ["C", "2a", 0.3842, 0.4126, 0.5898], ["C", "2a", 0.3901, 0.9841, 0.8632], ["C", "2a", 0.4201, 0.3972, 0.4616], ["H", "2a", -0.0144, 0.5377, 0.297], ["H", "2a", 0.0834, 0.0607, 0.4752], ["H", "2a", 0.1325, 0.0081, 0.2744], ["H", "2a", 0.2981, 0.4667, 0.8247], ["H", "2a", 0.301, 0.4314, 0.2555], ["H", "2a", 0.3592, 0.9915, 0.7563], ["H", "2a", 0.4794, 0.1216, 0.9023], ["H", "2a", 0.4607, 0.8304, 0.8955], ["H", "2a", 0.4389, 0.8506, 0.5556], ["H", "2a", 0.4966, 0.3815, 0.6723], ["O", "2a", 0.1309, 0.4998, 0.0206], ["O", "2a", 0.2066, 0.9955, 0.9054], ["O", "2a", 0.3533, 0.9928, 0.116]], "relaxed_in": "r²SCAN+rVV10", "starting_structure": "a measured one from the Crystallography Open Database"}, "values": {"host_band_gap_eV": 2.65, "stable_charges": [0], "further_charges_may_be_stable": true, "transition_levels": [], "formation_energy_with_fermi_level_at_valence_band_top_eV": {"0": 1.79, "-1": 4.78}, "formation_energy_with_fermi_level_in_mid_gap_eV": 1.79, "growth_for_these_energies": {"chemical_potentials_from_elements_at_0_K_eV": {"H": -0.32}, "in_equilibrium_with": ["the phases into which the crystal would decompose, in its place", "elemental C", "solid CH₄ from the Materials Project"]}, "unpaired_electrons": {"0": 1}}, "ground_state": {"method": "r²SCAN+rVV10", "program": "our DFT code", "energy_above_hull_meV_per_atom": 234, "magnetic_order": "none"}, "notes_on_the_results": {"notes": ["Charges from +3 to −1 were calculated, in a supercell of 96 atoms whose images lie 9.4 Å apart. There, at one mean-value k-point, away from Γ, VASP relaxed ten defect structures with PBEsol, and then, with r²SCAN+rVV10, the best at each charge that the defect held. A relaxation stops, often at its first step in the second functional, once it is predicted to gain under 4 meV more in the first or 8 meV in the second, and that gain is counted. One that runs out of steps may have up to 50 meV left. The size correction (after Kumagai and Oba) uses a static permittivity of 3.2 to 5.3 by axis. Of two sites it is on the one that is lowest at a charge of +1, by 0.29 eV in PBEsol. Its other charges were started only there, and on another site its levels may differ. Of the ten sites that H has, only three were calculated.", "Aligned by the mean electrostatic potential, HSE06's valence-band top lies 0.27 eV below r²SCAN+rVV10's, and its conduction-band bottom 0.38 eV above r²SCAN+rVV10's, whose gap is 2.00 eV with the supercell's settings. Unless it is said below, a deep level stays put while those edges move, so its depth changes by that edge's shift.", "No negative state was found to be stable in the gap (though the crossing (0/−1) lies only 0.34 eV inside the conduction band). It isn't clear whether one of its orbitals shifts with a band edge from r²SCAN to HSE06, which leaves its donor level (between 2.19 and 2.65 eV below the conduction-band bottom) unsettled.", "At a charge of +1, its nearest C (at first 1.08 Å away) moves about 0.35 Å outwards, and two C have formed a bond of 1.60 Å. At a charge of 0, with one unpaired electron and 80% of the atoms' spin on six C and one O, its nearest C (at first 1.08 Å away) moves about 0.35 Å outwards, and two C have formed a bond of 1.57 Å.", "By these energies the crystal can't form from H₂ and O₂ at 1000 K and 1 bar (−0.71 eV for H and −1.10 eV for O), so, of the growths that its competing phases allow, the one that needs the least of those gases is taken, whether or not it is the best. These energies put the crystal 234 meV per atom above its competing phases of other formulas, so it is taken as level with them, which narrows the chemical potentials' range or fixes them.", "At a charge of +1 the defect can capture an electron from the conduction-band bottom, which frees 2.19 eV. Its luminescence isn't settled, since its level (+1/0) turns on whether one of its orbitals moves with a band edge, which is in doubt, so these numbers are only for information. The atoms then move, by 1.6 amu^½ Å in mass-weighted distance, and give 0.27 eV to phonons, so the emission peaks at 1.92 eV. Of that relaxation, 0.12 eV is the correction for the cell's size, mostly for the ions' polarisation beyond it. The motion and its forces are only those within the cell. By the forces that set off that motion, the phonons' mean energy is 112 meV, and so the Huang–Rhys factor is 2.4. That makes the band 0.41 eV wide at half its height in the cold, and 0.42 eV at 300 K. The two states' parabolas cross 3.4 eV up, which is the classical barrier to capture without light. Any error in HSE06's gap passes into these energies.", "It didn't settle on every site, so a lower one may have been missed.", "The energy at a charge of +1 turns on whether one of its orbitals shifts with a band edge from r²SCAN to HSE06, so neither that nor its levels are settled. Whether a charge more positive than 0 is stable isn't known, since that turns on an energy that this method can't give.", "These numbers aren't settled, and are only for information. With the Fermi level at the valence-band top, the formation energy came out at 1.34 eV at a charge of +1. Counted from the valence-band top, the runs put the level (+1/0) at 0.46 eV.", "No growth is in equilibrium with so unstable a crystal. Its own atoms' chemical potentials are on average 0.23 eV higher than those that are used, and one element's may be many times that, which would shift the formation energies, but not the levels.", "At a charge of −1, where it isn't stable, the last carriers may be the band's own, which only so small a cell holds near the defect. HSE06 often makes so wide a gap too narrow, by a few tenths of an eV or, in the widest, by over 2 eV, so levels may lie further from one edge or both than is given, and one just inside the true gap may be missed. The edges' error also passes into the formation energies of charged states, and of those with a shallow or localised carrier.", "The remaining notes are on the crystal's structure and ground state.", "Its volume ends 9% smaller and its cell's b ends 7% shorter than in the measured structure from which it began. The calculation leaves out thermal and zero-point expansion."], "on_the_method": {"known_error": "This sort of defect wasn't checked systematically, but donors' levels deeper than 0.1 eV were 0.4 eV from measured ones on average, and anion vacancies' 0.6 eV; formation energies were 0.5 eV off for Schottky and Frenkel pairs, nearly all in halides, and a like calculation of neutral oxygen vacancies was 0.8 eV off."}}, "run_times": {"this_property": ["Our DFT code, r²SCAN single point, 2 runs (48 atoms): 10 s (24 k-points) and 17 s (90 k-points) on 16 vCPUs (Intel Xeon).", "Our DFT code, r²SCAN single point with band energies, 3 runs (48 atoms): from 15 s (48 k-points, bands at 4 k-points) to 19 s (24 k-points, bands at 76 k-points) on 16 vCPUs, summing to 52 s.", "Our DFT code, HSE06 single point with band energies (48 atoms, 24 k-points, bands at 2 k-points): 8.4 min on 16 vCPUs (Intel Xeon).", "Our DFT code, r²SCAN DFPT Γ-point phonons, permittivity and Born charges with their ground state (48 atoms, 36 k-points, further k-points of its own for the field's response): 3.9 min on 16 vCPUs (Intel Xeon).", "pydefect, finite-size charge corrections, 10 runs: 2 to 4 s each on 4 vCPUs, summing to 26 s.", "Its runs, timed or not, include those on the perfect crystal, and any on an element, but not those behind its hull of competing phases."]}}